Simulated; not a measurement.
{"property": "core-level binding energies and their shifts (XPS)", "surface": "bare CoSi₂(111), ending in a Si–Co–Si trilayer", "species": "O2 (oxygen), adsorbed whole. 2 of its O are each bonded to 1 Si of the surface. Within the slab 1 Co–Si bond opened.", "structure_from": "r²SCAN+rVV10 in our DFT code relaxed it, after a search with a learned potential. It's the lowest structure found in which the adsorbate stays whole, but the search also met a lower product of a reaction. In that functional it lies at -2.20 eV from the clean slab and the free adsorbate.", "series": ["Core levels after adsorption of light diatomic gases on bare CoSi₂(111), ending in a Si–Co–Si trilayer, changing the molecule", "Core levels after adsorption of oxidants on bare CoSi₂(111), ending in a Si–Co–Si trilayer, changing the oxidant", "Core levels after adsorption of O2 on bare silicides and aluminides, changing the compound"], "slab": "The slab was cut from the bulk crystal, with 3 Si–Co–Si trilayers. The lowest is held at the bulk's places. Here its cell has 54 Si, 27 Co and 2 O in all, on 1.10 nm², which makes 0.91 of the added species per nm².", "definition": "A binding energy is the energy that takes one electron out of that atom's core shell, with the other electrons relaxed and the nuclei held, as in the main line of an X-ray photoelectron spectrum (XPS). It counts from the Fermi level. For a shift from a gas, the clean face's work function is added. A shift is this line less the other, so that a positive one is a higher binding energy. Its initial-state part is the change in the depth of the shell's Kohn–Sham level without a hole, and its final-state part is the rest, which is negative where the hole is better screened. Satellites, multiplets and vibrations are left out.", "method": "Plane-wave PAW DFT in VASP 6.6.1, in r²SCAN, RPBE and PBEsol, all on that one structure, with a cutoff of 450 eV, real-space projectors, Gaussian smearing of 0.15 eV, a shifted 3×3 mesh, and the Coulomb kernel cut off across the vacuum. The PAW files are Si_GW, Co and O. Each energy is the difference of two self-consistent total energies, with and without the hole (ΔSCF). The hole is spherical and has no spin, and the rest of the core is frozen. The runs have no spin. The electron goes to the Fermi level. Our own classical correction, for a charge and its mirror image with the calculated dipole, takes out the repulsion of the hole's periodic images. Charges are Bader's, from critic2, and count the hole's own. They're only a rough guide to a shift, since a hole makes its atom's basin swell, and the border between two atoms of one element moves easily. So a species' gain of Bader electrons overstates what the hole draws from the slab, most of all where its atom is bonded to the surface. A bond here is a distance within about 0.4 Å of the sum of two covalent radii.", "scale": "The calculation gives only differences, so each functional is made to match one measured line of each element, which no shift depends on: O 1s at 539.9 eV in H2O gas (as given by Ozaki et al., 2016); Si 2p3/2 at 107.1 eV in SiH4 gas (our estimate from the 107.3 eV that Ozaki et al., 2016 give for Si 2p, which we take for the doublet's centre); Co 2p3/2 at 778.06 eV from the Fermi level in CoTe₂ (as given by Shelke et al., 2025).", "known_errors": "Our lab check was on faces of metals, clean and with atoms or small molecules. r²SCAN missed 19 measured shifts of the substrate's own top atoms by 0.07 eV on average, or 20% of their mean size (RPBE by 0.06 eV and PBEsol by 0.06 eV), and by 0.1 at most, and had the right sign in 15 of the 15 of 0.2 eV or more. It missed 34 binding energies by 0.20 eV on average, or 0.05% (RPBE by 0.26 eV and PBEsol by 0.27 eV), and by 0.7 at most. In a change of those from one species or surface to another it missed by 0.29 eV, or 23% of the changes' mean size. That met our own marks. It had no case like this one, with such a species on this sort of substrate, so these values' errors may be larger. The scale of Co is set in a metallic crystal, and carries over to other materials less well. On such scales r²SCAN's binding energies of gases were off from measurements by -0.1 to +0.1 eV for Sn, -1.2 to -0.3 eV for Ti, -1.1 to -0.3 eV for Cr, +0.3 to +0.4 eV for Fe and +0.2 to +0.9 eV for Co (at most 0.3%), and no other element was tested. A distance between such a line and another element's has that error too, and shifts between like compounds should be surer. On the molecules by which we chose the PAW files, r²SCAN's shifts differed on average from those of all-electron PySCF, whose whole core relaxes, by 0.03 eV for O (2%; 8 molecules; 0.05 eV in the final-state part alone), 0.18 eV for Si (7%; 6 molecules; 0.11 eV in the final-state part alone) and 0.04 eV for Co (5%; 2 molecules; 0.17 eV in the final-state part alone). In tests on Al, Cu or Ru, a line moved by 0.02 eV on average and 0.07 at most with the holes twice as far apart, at the same coverage (6 holes, in PBEsol); by 0.01 eV on average and 0.02 at most with a finer k-mesh (6 holes, in PBEsol); by 0.04 eV on average and 0.14 at most with a cutoff of 600 eV and exact projectors (6 holes, in r²SCAN). At the top of a tall species the holes' distance moved one by 0.11 eV. No thicker slab of a metal was tested. No shift of a surface species from a free molecule was checked against measurements, and such a one also has the error of the face's vacuum level. The lines are for this coverage, and include the field of the species in the other cells. In three PBEsol tests outside metals, a quarter of the coverage moved a line by 0.14 to 0.37 eV, or 14 to 27% of the species' change to the vacuum level. A line also depends on its structure: bonds 0.02 Å shorter moved one molecule's Hf 4f by 0.22 eV.", "substrate": {"about": "Its own lines are of a hole in a supercell of 81 atoms of the bulk crystal, at the slab's calculated lattice. The scales' crystals have lattices of their own, so even a pure metal's line can differ a little from the one that sets its scale.", "binding_energy_eV": {"Co 2p3/2": {"r²SCAN": 778.54, "RPBE": 778.61, "PBEsol": 778.59}, "Si 2p3/2": {"r²SCAN": 99.39, "RPBE": 99.5, "PBEsol": 99.58}}, "clean_face's_work_function_eV": {"r²SCAN": 5.29, "RPBE": 5.06, "PBEsol": 5.2}, "work_function_with_the_species_in_r²SCAN_eV": 5.63}, "lines": [{"line": "O 1s", "atom": "O1", "which_is": "O in O2, bonded to O, and to Si of the surface", "atoms_like_it_with_itself": 2, "bond_lengths_ang": {"O": [1.5], "surface Si": [1.69]}, "height_over_the_clean_face's_outermost_heavy_atom_ang": 2.1, "binding_energy_eV": {"r²SCAN": 530.78, "RPBE": 530.76, "PBEsol": 530.9}, "shifts": [{"from": "free H2O's O bonded to 2 H", "eV": {"r²SCAN": -3.83, "RPBE": -4.08, "PBEsol": -3.8}, "initial-state_part_in_r²SCAN_eV": 1.76, "final-state_part_in_r²SCAN_eV": -5.59}], "in_r²SCAN": {"bader_charge_without_and_with_the_hole_e": [-0.81, -0.57], "species'_gain_of_bader_electrons_with_the_hole": 0.75, "range_of_the_like_atoms'_initial-state_shifts_from_this_one_eV": [0.0, 0.11], "correction_for_the_hole's_images_already_included_eV": -0.01}}, {"line": "Si 2p3/2", "atom": "Si2", "which_is": "surface Si bonded to 3 Co and 3 Si, and to O of the species", "atoms_like_it_with_itself": 2, "bond_lengths_ang": {"Co": [2.19, 2.37, 2.37], "Si": [2.42, 2.58, 2.58], "species O": [1.7]}, "height_over_the_clean_face's_outermost_heavy_atom_ang": 0.1, "binding_energy_eV": {"r²SCAN": 99.37, "RPBE": 99.44, "PBEsol": 99.52}, "shifts": [{"from": "the substrate's own line", "eV": {"r²SCAN": -0.02, "RPBE": -0.06, "PBEsol": -0.06}, "initial-state_part_in_r²SCAN_eV": -0.13, "final-state_part_in_r²SCAN_eV": 0.11}], "in_r²SCAN": {"bader_charge_without_and_with_the_hole_e": [1.11, 0.25], "range_of_the_like_atoms'_initial-state_shifts_from_this_one_eV": [0.0, 0.33], "correction_for_the_hole's_images_already_included_eV": 0.0}}], "agreement_of_the_functionals": {"shifts_whose_sign_they_agree_on": 1, "shifts_whose_sign_they_disagree_on": 0, "other_shifts_within_0.1_eV_of_zero_in_one_or_more": 1, "their_mean_span": "0.16 eV, or 8% of the shifts' mean size"}, "clean_face's_top_atoms'_binding_energies_in_r²SCAN_eV": ["Si bonded to 3 Co and 3 Si, 0.0 Å deep: 98.54", "Si bonded to 4 Co and 3 Si, 1.4 Å deep: 99.23", "Si bonded to 4 Co, 2.9 Å deep: 99.33"], "structure": {"about": "In Å, with z along the outward normal. The atoms with lines are numbered, and the rest of the species and the slab's nearest atoms follow.", "cell_ang": [[11.259, 0.0, 0.0], [-5.629, 9.75, 0.0], [0.0, 0.0, 20.0]], "atoms": ["O1 0.00 0.00 0.00", "Si2 1.49 0.86 -1.95", "O 1.27 0.74 -0.26", "Si -0.57 -0.33 -1.56", "Co 3.24 1.87 -2.81", "Co 1.14 -1.30 -2.86", "Co -0.55 1.64 -2.86", "Si 3.18 -0.33 -3.51", "Si 1.31 2.91 -3.51", "Si -2.56 0.85 -2.09", "Si -0.54 -2.64 -2.09", "Si 5.06 0.75 -2.09", "Si 3.18 4.01 -2.09"]}, "run_times": ["the ground state of a slab in VASP, in PBEsol and then RPBE and then r²SCAN (83 atoms): 990 s on 16 vCPUs (Intel Xeon).", "a core hole of a slab in VASP, in PBEsol and then RPBE and then r²SCAN, 2 runs (83 atoms): 874 to 1,422 s each on 16 vCPUs (AMD EPYC)."]}